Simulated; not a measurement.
{"formula": "As2TeSe2", "space_group": "C2/m", "property": "point defect", "of": {"defect": "Se on Te's site"}, "method": {"name": "r²SCAN+rVV10 supercell at one k-point, searched from several starting structures in PBEsol, corrected for its size, and set against HSE06's band edges", "program": "VASP 6.6.1, with our DFT code for the band edges and the permittivity, and pydefect 0.10.1 for the correction", "known_error": "This sort of defect wasn't checked systematically, but donors' levels deeper than 0.1 eV were 0.4 eV from measured ones on average, and anion vacancies' 0.6 eV; formation energies were 0.5 eV off for Schottky and Frenkel pairs, nearly all in halides, and a like calculation of neutral oxygen vacancies was 0.8 eV off."}, "notes": ["Charges from +2 to −2 were calculated, in a supercell of 50 atoms whose images lie 9.5 Å apart. There, at one mean-value k-point, away from Γ, VASP relaxed 16 defect structures with PBEsol, and then, with r²SCAN+rVV10, the best at each charge that the defect held. A relaxation stops, often at its first step in the second functional, once it is predicted to gain under 4 meV more in the first or 8 meV in the second, and that gain is counted. One that runs out of steps may have up to 50 meV left. The size correction (after Kumagai and Oba) uses a static permittivity of 16 to 173 by axis.", "An electron that might trap itself beside it wasn't sought. Only the nearest neighbours are listed, so longer bonds may be left out.", "The remaining notes are on the crystal's structure and ground state.", "Without spin–orbit coupling, a narrow gap in r²SCAN+rVV10 of a compound of Sb, Te, Hg or Tl can be too wide as well as too narrow."], "caution": "Some of these results are doubtful; see the notes after them.", "values": {"stable_charges": null, "transition_levels": null, "formation_energy_with_fermi_level_at_valence_band_top_eV": null, "formation_energy_with_fermi_level_in_mid_gap_eV": null}, "structure": {"cell": {"a": 14.327, "b": 3.842, "c": 9.507, "beta": 94.86}, "sites": [["As", "4i", 0.1178, 0, 0.4333], ["As", "4i", 0.2952, 0, 0.8632], ["Te", "4i", 0.4738, 0, 0.7213], ["Se", "4i", 0.1373, 0, 0.9653], ["Se", "4i", 0.2662, 0, 0.3298]], "relaxed_in": "r²SCAN+rVV10", "starting_structure": "a calculated one, made by putting other elements into a structure from the Materials Project or the Crystallography Open Database and relaxing it with the learned potential PET-OMat"}, "ground_state": {"method": "r²SCAN+rVV10", "program": "our DFT code", "energy_above_hull_meV_per_atom": 2, "magnetic_order": "none"}, "notes_on_the_results": {"notes": ["The band edges are HSE06's, by our DFT code, 1.0 eV apart. Aligned by the mean electrostatic potential, HSE06's valence-band top lies 0.13 eV below r²SCAN+rVV10's, and its conduction-band bottom 0.15 eV above r²SCAN+rVV10's, whose gap is 0.71 eV with the supercell's settings. These values leave out spin–orbit coupling, which narrows the ground state's gap by 0.06 eV. Unless it is said below, a deep level stays put while those edges move, so its depth changes by that edge's shift.", "The defect's levels aren't settled, since at a charge of −2 the whole cell rearranged. Started from the same rearrangement, the perfect supercell falls by 0.11 eV in PBEsol, so at the search's rough settings the crystal itself isn't stable.", "The study goes on without counting those runs of the defect, so none of the numbers below is settled. That leaves no calculated state at a charge of −2, though one there may be stable. It may lie far lower, so any formation energy below may be far too high, and any charge beyond those that were calculated is a guess. The states that are counted give no level in the gap.", "At a charge of 0, it has 3 As at 2.48 to 2.93 Å, where Te had 3 As at 2.69 to 2.99 Å.", "Formation energy, not settled: −0.01 eV with the Fermi level in mid-gap (−0.01 eV at the valence-band top and −0.01 eV at the conduction-band bottom), under the conditions of growth that favour the defect most, with chemical potentials, counted from the elements at 0 K, of −0.22 eV for Se and 0.00 eV for Te, in equilibrium with solid As₂Se₃ from the Materials Project and solid As₂Te₃ from the Materials Project. Where the energy is below zero, the defect would form until it had moved the Fermi level. These energies put the crystal 2 meV per atom above its competing phases of other formulas, which is within the functional's error, so it is taken as level with them, which narrows the chemical potentials' range or fixes them.", "At a charge of −2 at least one starting structure didn't settle, or rearranged the whole cell, and is left out."]}, "run_times": {"this_property": ["Our DFT code, r²SCAN single point, 2 runs (10 atoms): 8 s (40 k-points) and 13 s (144 k-points) on 4 vCPUs (AMD EPYC).", "Our DFT code, r²SCAN single point with band energies (10 atoms, 108 k-points, bands at 158 k-points): 12 s on 16 vCPUs (AMD EPYC).", "Our DFT code, r²SCAN single point with band energies, 4 runs (10 atoms): from 11 s (108 k-points, bands at 11 k-points) to 17 s (80 k-points, bands at 4 k-points) on 4 vCPUs (AMD EPYC), summing to 56 s.", "Our DFT code, HSE06 single point with band energies (10 atoms, 60 k-points, bands at 8 k-points): 3.5 min on 16 vCPUs (AMD EPYC).", "Our DFT code, r²SCAN DFPT Γ-point phonons, permittivity and Born charges with their ground state (10 atoms, 108 k-points, further k-points of its own for the field's response): 2.0 min on 16 vCPUs (AMD EPYC).", "Our DFT code, r²SCAN DFPT Γ-point phonons with their ground state (10 atoms, 432 k-points): 2.4 min on 16 vCPUs (AMD EPYC).", "pydefect, finite-size charge corrections, 14 runs: 2 to 4 s each on 4 vCPUs (Intel Xeon), summing to 43 s.", "Its runs, timed or not, include those on the perfect crystal, and any on an element, but not those behind its hull of competing phases."]}}